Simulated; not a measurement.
{"formula": "C12H6Br4O4S", "space_group": "C2/c", "property": "spin–orbit splittings at the band edges", "method": {"name": "r²SCAN with spin–orbit coupling", "program": "dft", "known_error": "In our tests on 11 semiconductors with no atom heavier than tellurium, r²SCAN's split-off energies were typically 5% under the measured ones (in Carrier and Wei, arXiv:cond-mat/0403409), while its gaps are usually too narrow, and its spin splittings have had only one test against measurement (Sakano et al., arXiv:1205.3005)."}, "notes": ["The bands, and so the gap, were made self-consistent with spin–orbit coupling, with no atom moved.", "The crystal has an inversion, which with time reversal keeps every level twofold, so no band's spins are split.", "Coordinates of k are in the reciprocal axes of the conventional cell.", "The remaining notes are on the crystal's structure and ground state.", "In a crystal of molecules, the gap in r²SCAN+rVV10 was typically 35 to 45% narrower than by G₀W₀ in our tests."], "structure": {"cell": {"a": 13.496, "b": 11.929, "c": 9.104, "beta": 92.34}, "sites": [["C", "8f", 0.0732, 0.2035, 0.4316], ["C", "8f", 0.0938, 0.2741, 0.3148], ["C", "8f", 0.1432, 0.1252, 0.4768], ["C", "8f", 0.1828, 0.2676, 0.2437], ["C", "8f", 0.2344, 0.115, 0.4084], ["C", "8f", 0.2482, 0.3114, 0.7081], ["H", "8f", 0.0031, 0.208, 0.4851], ["H", "8f", 0.1433, 0.4698, 0.5997], ["H", "8f", 0.1973, 0.3221, 0.1519], ["O", "8f", 0.0372, 0.4273, 0.1265], ["O", "8f", 0.2034, 0.4641, 0.5434], ["S", "4e", 0, 0.3664, 0.25], ["Br", "8f", 0.1164, 0.0276, 0.6328], ["Br", "8f", 0.1281, 0.3276, 0.805]], "relaxed_in": "r²SCAN+rVV10", "starting_structure": "a measured one from the Crystallography Open Database"}, "values": {"r²SCAN_gap_without_the_coupling_eV": 3.31, "r²SCAN_gap_with_the_coupling_eV": 3.31, "valence_top_at": "near k = (0, 0.67, 0)", "conduction_bottom_at": "near k = (0.31, 0.02, −0.27)", "valence_spin_splitting_meV": 0, "valence_spin_splitting_coefficient_α_eV_Å": 0, "conduction_spin_splitting_meV": 0, "conduction_spin_splitting_coefficient_α_eV_Å": 0}, "ground_state": {"method": "r²SCAN+rVV10", "program": "dft", "energy_above_hull_meV_per_atom": 265, "magnetic_order": "none"}, "notes_on_the_results": {"notes": ["Without the coupling, neither edge is a threefold level that lies clear of the other bands, so no split-off energy is given."]}, "run_times": {"this_property": ["r²SCAN single point, 2 runs (54 atoms): 6 s (18 k-points) and 9 s (48 k-points) on 16 vCPUs (AMD EPYC).", "r²SCAN single point with band energies, 3 runs (54 atoms, 18 k-points): from 10 s (bands at 15 k-points) to 56 s (bands at 59 k-points) on 16 vCPUs, summing to 79 s.", "r²SCAN+SOC single point with band energies (54 atoms, 18 k-points, with a search for the band edges over many further k-points): 44 s on 16 vCPUs (Intel Xeon).", "Together these used 37 vCPU-minutes."]}}